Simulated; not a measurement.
{"formula": "Rb2Se", "space_group": "Fm-3m", "property": "refractive index and optical absorption", "method": {"name": "r²SCAN+rVV10 by independent particles, moved to HSE06's gap, without excitons, local fields, phonons or spin–orbit coupling", "program": "dft", "known_error": "In our tests on 54 crystals with direct gaps over 1.2 eV, it missed the refractive index measured below the gap by 3% on average, while Abbe numbers were about a quarter too high, and absorption near the edge was often only half the measured."}, "notes": ["The onsets share the error of HSE06's gap. In our tests on 150 semiconductors to which it gave 1 to 4 eV, HSE06 missed the measured gap by 0.3 eV on average, and was up to about 1 eV too narrow in ionic ones.", "The remaining notes are on the crystal's structure and ground state.", "The gap in r²SCAN+rVV10 is typically 20 to 30% too narrow, by our tests."], "caution": "Some of these results are doubtful; see the notes after them.", "values": {"refractive_index_at_long_wavelengths": 1.82, "electronic_permittivity": 3.3, "refractive_index_at_589_nm": 1.91, "abbe_number": 10, "onset_of_direct_absorption_at_1_per_μm_eV": 3.07, "onset_above_band_gap_eV": 0.35, "onset_of_direct_absorption_at_10_per_μm_eV": 3.65, "direct_absorption_at_589_nm_per_μm": 0, "efficiency_of_an_ideal_solar_cell_0.5_μm_thick_by_direct_absorption_percent": 3.2}, "structure": {"cell": {"a": 7.98}, "sites": [["Rb", "8c", 0.25, 0.25, 0.25], ["Se", "4a", 0, 0, 0]], "relaxed_in": "r²SCAN+rVV10", "starting_structure": "a measured one from the Crystallography Open Database"}, "ground_state": {"method": "r²SCAN+rVV10", "program": "dft", "energy_above_hull_meV_per_atom": 0, "magnetic_order": "none"}, "notes_on_the_results": {"notes": ["Every transition is moved up by 0.60 eV, which makes the least direct gap 3.07 eV, as in HSE06. The band gap in HSE06 is 2.72 eV, and without phonons nothing is absorbed between the two.", "The transition across r²SCAN+rVV10's least direct gap, at Γ, is allowed: its Kane energy 2|p|²/m is 4.37 eV, as a mean over polarisations. That is summed over the 3 transitions within about 0.03 eV of the lowest.", "Up to 10 eV, the mean ε₂, smoothed, has peaks of 5.3 at 4.5 eV, 7.2 at 5.9 eV and 4.0 at 8.9 eV.", "Sunlight (AM1.5G) offers 3.8 mA/cm² above the band gap of 2.72 eV, of which a film 500 nm thick on a mirror, with no reflection at its front, absorbs 1.5 by direct transitions. With only the radiative loss of a perfect absorber with that gap, a film's efficiency would be 3.2%. With so indirect a gap a real film also absorbs with a phonon's help, as silicon does, and could be far more efficient.", "Spin–orbit coupling, which is left out, narrows the band gap by 0.08 eV, and may move the onsets by as much."]}, "run_times": {"this_property": ["HSE06 single point (3 atoms, 4×4×4 k-mesh): 6 s on 16 vCPUs (AMD EPYC).", "r²SCAN+rVV10 single point with independent-particle optics, 2 runs (3 atoms, 5×5×5 k-mesh): 5 s (1 k-point for the optics, 8 empty bands) and 10 s (22 empty bands) on 4 vCPUs (AMD EPYC).", "Together these used 2.6 vCPU-minutes."]}}